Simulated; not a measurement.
{"material": "amorphous Hf₁O₁.₂₂N₀.₅₂ on GaN", "family": "amorphous insulators on GaN and silicon carbide", "design": {"channel": "GaN", "host": "Hf", "guest": null, "share": 0.4, "nitrogen": 0.3}, "what": "one periodic stack of amorphous Hf₁O₁.₂₂N₀.₅₂ and GaN(0001), with two interfaces", "formula": "Ga120Hf40H18N144O53", "method": "Quenched from the melt with the learned potential PET-MAD, and partly relaxed in r²SCAN with the channel's inner planes held. The barriers use this stack's line-up, HSE06 edges for the channel, and dielectric-dependent PBE0 edges for the vibrating glass. The channel is two mirrored halves, whose backs are capped with hydrogen and face each other across a gap.", "check_against_measurements": {"summary": "Barriers for holes were compared with 18 photoemission values from three groups, mostly of simple oxides on GaN. A change of insulator within one group's values was 0.63 eV off, against 1.03 eV for predicting no change, but among the metal oxides alone it was hardly better than predicting no change. Barriers for electrons failed the same check (1.6 eV off, no better than no change), and oxynitrides, the interface's own dipole and the other properties are unchecked.", "properties": {"barrier for holes": {"bar": "missed, with an error in a change of 0.63 eV, where 0.5 was allowed and predicting no change gives 1.03", "least_change_taken_as_resolved": "0.65 eV"}}, "failed": {"barrier for electrons": "an error in a change of 1.63 eV, against a bar of 0.50 and 1.60 for predicting no change"}}, "caveats": ["The hybrid's gaps of these glasses can miss those of real films by about 2 eV either way. Silica's is 9.9 eV against a measured 8.9 (Afanas'ev and Stesmans, 2000), and MgO's barriers on GaN are 2.3 eV for holes and 0.1 for electrons, against a measured 1.2 and 2.8 (Supardan and colleagues, 2019)."], "caution": "Some of these results are doubtful; see the notes after them.", "against_photoemission": "This very pair wasn't compared. In the check's HfO₂ on GaN, the barrier for holes is 0.31 eV above the median of 2 series of measurements (whose values span 1.3 eV). Nitrogen moves the valence edge, and this design may miss by another amount.", "quench_ps": 13.8, "barriers_ev": {"electrons": 1.02, "holes": 0.136}, "r2scan_gap_at_one_k_point_ev": 2.15, "largest_force_left_ev_angstrom": 0.059, "structure_from_learned_potential": {"lattice_angstrom": [[9.567, 5.524, 0.0], [-9.567, 5.524, 0.0], [0.0, 0.0, 44.592]], "sites_fractional": [["Ga", 0.9993, 0.492, 0.6297], ["Ga", 0.1621, 0.8243, 0.6286], ["Ga", 0.0048, 1.0, 0.631], ["Ga", 0.166, 0.3268, 0.6287], ["Ga", 0.3362, 0.6604, 0.6302], ["Ga", 0.3297, 0.1586, 0.6293], ["Ga", 0.5004, 0.4928, 0.6288], ["Ga", 0.6665, 0.8306, 0.6287], ["Ga", 0.4973, 0.9932, 0.627], ["Ga", 0.6694, 0.3297, 0.6282], ["Ga", 0.8353, 0.661, 0.627], ["Ga", 0.8312, 0.1619, 0.6276], ["N", 0.167, 0.6582, 0.6155], ["N", 0.3293, 0.9923, 0.6149], ["N", 0.1675, 0.1627, 0.6145], ["N", 0.335, 0.4946, 0.615], ["N", 0.4992, 0.8266, 0.614], ["N", 0.4998, 0.3267, 0.6153], ["N", 0.6666, 0.6618, 0.6152], ["N", 0.8354, 0.9964, 0.6151], ["N", 0.6635, 0.1615, 0.6139], ["N", 0.836, 0.4952, 0.6144], ["N", 0.0003, 0.8308, 0.6144], ["N", 0.9986, 0.328, 0.6146], ["Ga", 0.1669, 0.6652, 0.5713], ["Ga", 0.3325, 0.9991, 0.5709], ["Ga", 0.1664, 0.1659, 0.571], ["Ga", 0.3335, 0.4994, 0.5711], ["Ga", 0.4997, 0.8319, 0.5705], ["Ga", 0.4997, 0.3325, 0.5711], ["Ga", 0.6665, 0.6662, 0.5709], ["Ga", 0.8342, 0.9996, 0.5711], ["Ga", 0.6662, 0.166, 0.5703], ["Ga", 0.834, 0.4992, 0.5705], ["Ga", 0.0007, 0.8341, 0.5708], ["Ga", 0.0, 0.3331, 0.5708], ["N", 0.0, 0.5, 0.5566], ["N", 0.1667, 0.8333, 0.5566], ["N", 0.0, 0.0, 0.5566], ["N", 0.1667, 0.3333, 0.5566], ["N", 0.3333, 0.6667, 0.5566], ["N", 0.3333, 0.1667, 0.5566], ["N", 0.5, 0.5, 0.5566], ["N", 0.6667, 0.8333, 0.5566], ["N", 0.5, 0.0, 0.5566], ["N", 0.6667, 0.3333, 0.5566], ["N", 0.8333, 0.6667, 0.5566], ["N", 0.8333, 0.1667, 0.5566], ["Ga", 0.0, 0.5, 0.5127], ["Ga", 0.1667, 0.8333, 0.5127], ["Ga", 0.0, 0.0, 0.5127], ["Ga", 0.1667, 0.3333, 0.5127], ["Ga", 0.3333, 0.6667, 0.5127], ["Ga", 0.3333, 0.1667, 0.5127], ["Ga", 0.5, 0.5, 0.5127], ["Ga", 0.6667, 0.8333, 0.5127], ["Ga", 0.5, 0.0, 0.5127], ["Ga", 0.6667, 0.3333, 0.5127], ["Ga", 0.8333, 0.6667, 0.5127], ["Ga", 0.8333, 0.1667, 0.5127], ["N", 0.1667, 0.6667, 0.4984], ["N", 0.3333, 1.0, 0.4984], ["N", 0.1667, 0.1667, 0.4984], ["N", 0.3333, 0.5, 0.4984], ["N", 0.5, 0.8333, 0.4984], ["N", 0.5, 0.3333, 0.4984], ["N", 0.6667, 0.6667, 0.4984], ["N", 0.8333, 1.0, 0.4984], ["N", 0.6667, 0.1667, 0.4984], ["N", 0.8333, 0.5, 0.4984], ["N", 0.0, 0.8333, 0.4984], ["N", 1.0, 0.3333, 0.4984], ["Ga", 0.1667, 0.6667, 0.4545], ["Ga", 0.3333, 1.0, 0.4545], ["Ga", 0.1667, 0.1667, 0.4545], ["Ga", 0.3333, 0.5, 0.4545], ["Ga", 0.5, 0.8333, 0.4545], ["Ga", 0.5, 0.3333, 0.4545], ["Ga", 0.6667, 0.6667, 0.4545], ["Ga", 0.8333, 1.0, 0.4545], ["Ga", 0.6667, 0.1667, 0.4545], ["Ga", 0.8333, 0.5, 0.4545], ["Ga", 0.0, 0.8333, 0.4545], ["Ga", 1.0, 0.3333, 0.4545], ["N", 0.0, 0.5, 0.4401], ["N", 0.1667, 0.8333, 0.4401], ["N", 0.0, 0.0, 0.4401], ["N", 0.1667, 0.3333, 0.4401], ["N", 0.3333, 0.6667, 0.4401], ["N", 0.3333, 0.1667, 0.4401], ["N", 0.5, 0.5, 0.4401], ["N", 0.6667, 0.8333, 0.4401], ["N", 0.5, 0.0, 0.4401], ["N", 0.6667, 0.3333, 0.4401], ["N", 0.8333, 0.6667, 0.4401], ["N", 0.8333, 0.1667, 0.4401], ["Ga", 0.0, 0.5, 0.3962], ["Ga", 0.1667, 0.8333, 0.3962], ["Ga", 0.0, 0.0, 0.3962], ["Ga", 0.1667, 0.3333, 0.3962], ["Ga", 0.3333, 0.6667, 0.3962], ["Ga", 0.3333, 0.1667, 0.3962], ["Ga", 0.5, 0.5, 0.3962], ["Ga", 0.6667, 0.8333, 0.3962], ["Ga", 0.5, 0.0, 0.3962], ["Ga", 0.6667, 0.3333, 0.3962], ["Ga", 0.8333, 0.6667, 0.3962], ["Ga", 0.8333, 0.1667, 0.3962], ["N", 0.1667, 0.6667, 0.3819], ["N", 0.3333, 1.0, 0.3819], ["N", 0.1667, 0.1667, 0.3819], ["N", 0.3333, 0.5, 0.3819], ["N", 0.5, 0.8333, 0.3819], ["N", 0.5, 0.3333, 0.3819], ["N", 0.6667, 0.6667, 0.3819], ["N", 0.8333, 1.0, 0.3819], ["N", 0.6667, 0.1667, 0.3819], ["N", 0.8333, 0.5, 0.3819], ["N", 0.0, 0.8333, 0.3819], ["N", 1.0, 0.3333, 0.3819], ["H", 0.3333, 1.0, 0.359], ["H", 0.1667, 0.1667, 0.359], ["H", 0.3333, 0.5, 0.359], ["H", 0.5, 0.8333, 0.359], ["H", 0.6667, 0.6667, 0.359], ["H", 0.6667, 0.1667, 0.359], ["H", 0.8333, 0.5, 0.359], ["H", 0.0, 0.8333, 0.359], ["H", 1.0, 0.3333, 0.359], ["Ga", 0.0022, 0.5057, 0.0009], ["Ga", 0.1625, 0.8355, 0.0036], ["Ga", 0.9937, 0.9989, 0.0005], ["Ga", 0.1661, 0.3348, 0.9982], ["Ga", 0.3294, 0.665, 0.0034], ["Ga", 0.3319, 0.1673, 0.9989], ["Ga", 0.4967, 0.4995, 0.9973], ["Ga", 0.6651, 0.8317, 0.9988], ["Ga", 0.4983, 0.9979, 0.0014], ["Ga", 0.6641, 0.3299, 0.9991], ["Ga", 0.8302, 0.6659, 0.9977], ["Ga", 0.8323, 0.1713, 0.0008], ["N", 0.1653, 0.6696, 0.016], ["N", 0.3322, 0.0019, 0.0151], ["N", 0.1629, 0.1646, 0.0136], ["N", 0.3321, 0.498, 0.0143], ["N", 0.5005, 0.832, 0.0146], ["N", 0.4985, 0.3343, 0.0134], ["N", 0.6638, 0.6652, 0.0132], ["N", 0.8285, 0.0007, 0.0133], ["N", 0.6651, 0.1662, 0.015], ["N", 0.8309, 0.5005, 0.0135], ["N", 0.9916, 0.8323, 0.0145], ["N", 0.0015, 0.3372, 0.0143], ["Ga", 0.1663, 0.6666, 0.0594], ["Ga", 0.3339, 0.0013, 0.0586], ["Ga", 0.1664, 0.1665, 0.0577], ["Ga", 0.3337, 0.4988, 0.0581], ["Ga", 0.5011, 0.8337, 0.0585], ["Ga", 0.5, 0.3337, 0.0575], ["Ga", 0.6661, 0.666, 0.0573], ["Ga", 0.8324, 0.9999, 0.058], ["Ga", 0.6668, 0.1673, 0.0585], ["Ga", 0.8327, 0.5003, 0.0576], ["Ga", 0.9976, 0.8325, 0.0584], ["Ga", 0.001, 0.3341, 0.0581], ["N", 0.0, 0.5, 0.0726], ["N", 0.1667, 0.8333, 0.0726], ["N", 0.0, 0.0, 0.0726], ["N", 0.1667, 0.3333, 0.0726], ["N", 0.3333, 0.6667, 0.0726], ["N", 0.3333, 0.1667, 0.0726], ["N", 0.5, 0.5, 0.0726], ["N", 0.6667, 0.8333, 0.0726], ["N", 0.5, 0.0, 0.0726], ["N", 0.6667, 0.3333, 0.0726], ["N", 0.8333, 0.6667, 0.0726], ["N", 0.8333, 0.1667, 0.0726], ["Ga", 0.0, 0.5, 0.1165], ["Ga", 0.1667, 0.8333, 0.1165], ["Ga", 0.0, 0.0, 0.1165], ["Ga", 0.1667, 0.3333, 0.1165], ["Ga", 0.3333, 0.6667, 0.1165], ["Ga", 0.3333, 0.1667, 0.1165], ["Ga", 0.5, 0.5, 0.1165], ["Ga", 0.6667, 0.8333, 0.1165], ["Ga", 0.5, 0.0, 0.1165], ["Ga", 0.6667, 0.3333, 0.1165], ["Ga", 0.8333, 0.6667, 0.1165], ["Ga", 0.8333, 0.1667, 0.1165], ["N", 0.1667, 0.6667, 0.1308], ["N", 0.3333, 1.0, 0.1308], ["N", 0.1667, 0.1667, 0.1308], ["N", 0.3333, 0.5, 0.1308], ["N", 0.5, 0.8333, 0.1308], ["N", 0.5, 0.3333, 0.1308], ["N", 0.6667, 0.6667, 0.1308], ["N", 0.8333, 1.0, 0.1308], ["N", 0.6667, 0.1667, 0.1308], ["N", 0.8333, 0.5, 0.1308], ["N", 0.0, 0.8333, 0.1308], ["N", 1.0, 0.3333, 0.1308], ["Ga", 0.1667, 0.6667, 0.1747], ["Ga", 0.3333, 1.0, 0.1747], ["Ga", 0.1667, 0.1667, 0.1747], ["Ga", 0.3333, 0.5, 0.1747], ["Ga", 0.5, 0.8333, 0.1747], ["Ga", 0.5, 0.3333, 0.1747], ["Ga", 0.6667, 0.6667, 0.1747], ["Ga", 0.8333, 1.0, 0.1747], ["Ga", 0.6667, 0.1667, 0.1747], ["Ga", 0.8333, 0.5, 0.1747], ["Ga", 0.0, 0.8333, 0.1747], ["Ga", 1.0, 0.3333, 0.1747], ["N", 0.0, 0.5, 0.1891], ["N", 0.1667, 0.8333, 0.1891], ["N", 0.0, 0.0, 0.1891], ["N", 0.1667, 0.3333, 0.1891], ["N", 0.3333, 0.6667, 0.1891], ["N", 0.3333, 0.1667, 0.1891], ["N", 0.5, 0.5, 0.1891], ["N", 0.6667, 0.8333, 0.1891], ["N", 0.5, 0.0, 0.1891], ["N", 0.6667, 0.3333, 0.1891], ["N", 0.8333, 0.6667, 0.1891], ["N", 0.8333, 0.1667, 0.1891], ["Ga", 0.0, 0.5, 0.233], ["Ga", 0.1667, 0.8333, 0.233], ["Ga", 0.0, 0.0, 0.233], ["Ga", 0.1667, 0.3333, 0.233], ["Ga", 0.3333, 0.6667, 0.233], ["Ga", 0.3333, 0.1667, 0.233], ["Ga", 0.5, 0.5, 0.233], ["Ga", 0.6667, 0.8333, 0.233], ["Ga", 0.5, 0.0, 0.233], ["Ga", 0.6667, 0.3333, 0.233], ["Ga", 0.8333, 0.6667, 0.233], ["Ga", 0.8333, 0.1667, 0.233], ["N", 0.1667, 0.6667, 0.2473], ["N", 0.3333, 1.0, 0.2473], ["N", 0.1667, 0.1667, 0.2473], ["N", 0.3333, 0.5, 0.2473], ["N", 0.5, 0.8333, 0.2473], ["N", 0.5, 0.3333, 0.2473], ["N", 0.6667, 0.6667, 0.2473], ["N", 0.8333, 1.0, 0.2473], ["N", 0.6667, 0.1667, 0.2473], ["N", 0.8333, 0.5, 0.2473], ["N", 0.0, 0.8333, 0.2473], ["N", 1.0, 0.3333, 0.2473], ["H", 0.3333, 1.0, 0.2702], ["H", 0.1667, 0.1667, 0.2702], ["H", 0.3333, 0.5, 0.2702], ["H", 0.5, 0.8333, 0.2702], ["H", 0.6667, 0.6667, 0.2702], ["H", 0.6667, 0.1667, 0.2702], ["H", 0.8333, 0.5, 0.2702], ["H", 0.0, 0.8333, 0.2702], ["H", 1.0, 0.3333, 0.2702], ["Hf", 0.8695, 0.372, 0.936], ["Hf", 0.1301, 0.5633, 0.7641], ["O", 0.8102, 0.659, 0.9555], ["Hf", 0.1548, 0.0389, 0.7082], ["N", 0.1634, 0.652, 0.7209], ["N", 0.3703, 0.7796, 0.8482], ["N", 0.8498, 0.4778, 0.7274], ["N", 0.6121, 0.7879, 0.8954], ["Hf", 0.5072, 0.6392, 0.6951], ["Hf", 0.189, 0.3375, 0.825], ["N", 0.4977, 0.8695, 0.7252], ["O", 0.2995, 0.9679, 0.7191], ["O", 0.0262, 0.3668, 0.7283], ["O", 0.6832, 0.738, 0.7253], ["O", 0.3702, 0.5172, 0.9007], ["O", 0.5109, 0.4848, 0.6724], ["Hf", 0.1058, 0.0465, 0.864], ["N", 0.0154, 0.9932, 0.6732], ["O", 0.5679, 0.4253, 0.7325], ["N", 0.0832, 0.4231, 0.8496], ["Hf", 0.896, 0.1971, 0.8668], ["O", 0.864, 0.0296, 0.9004], ["O", 0.7109, 0.0215, 0.8461], ["Hf", 0.3217, 0.3245, 0.9301], ["Hf", 0.6594, 0.4838, 0.9352], ["O", 0.5246, 0.1723, 0.8325], ["O", 0.2513, 0.2534, 0.7884], ["O", 0.3706, 0.5066, 0.8418], ["O", 0.3434, 0.5016, 0.7236], ["N", 0.7857, 0.4373, 0.9014], ["Hf", 0.3176, 0.829, 0.8074], ["O", 0.0406, 0.094, 0.7364], ["Hf", 0.5223, 0.9018, 0.8784], ["O", 0.3329, 0.1555, 0.671], ["Hf", 0.4682, 0.0319, 0.7486], ["Hf", 0.6529, 0.9902, 0.6929], ["O", 0.6607, 0.8169, 0.9556], ["N", 0.157, 0.1498, 0.9065], ["O", 0.8332, 0.3664, 0.7919], ["N", 0.3189, 0.6858, 0.7785], ["O", 0.9872, 0.474, 0.6735], ["Hf", 0.8472, 0.8228, 0.6885], ["N", 0.7797, 0.6083, 0.7839], ["O", 0.2927, 0.9533, 0.9158], ["N", 0.1704, 0.319, 0.9562], ["O", 0.608, 0.2039, 0.7705], ["Hf", 0.924, 0.6435, 0.8898], ["N", 0.6704, 0.3197, 0.956], ["Hf", 0.7133, 0.4167, 0.762], ["O", 0.4872, 0.5764, 0.7759], ["Hf", 0.3455, 0.1484, 0.812], ["O", 0.9641, 0.9079, 0.7904], ["O", 0.1557, 0.3316, 0.6693], ["O", 0.9894, 0.8484, 0.9053], ["O", 0.0155, 0.5295, 0.9589], ["Hf", 0.0144, 0.7952, 0.8178], ["O", 0.5873, 0.182, 0.7133], ["O", 0.499, 0.3148, 0.9057], ["Hf", 0.6211, 0.3041, 0.871], ["Hf", 0.2133, 0.7379, 0.9341], ["Hf", 0.818, 0.9393, 0.8207], ["O", 0.9137, 0.6139, 0.8461], ["O", 0.7973, 0.1613, 0.6687], ["Hf", 0.6036, 0.5572, 0.8075], ["O", 0.3189, 0.668, 0.9617], ["O", 0.651, 0.726, 0.8349], ["N", 0.6666, 0.8299, 0.6722], ["N", 0.0845, 0.6621, 0.7991], ["N", 0.0081, 0.1383, 0.8411], ["O", 0.8508, 0.6639, 0.6692], ["O", 0.7155, 0.8401, 0.7813], ["O", 0.96, 0.2991, 0.9063], ["O", 0.8546, 0.1972, 0.9589], ["Hf", 0.5004, 0.2965, 0.6945], ["O", 0.3232, 0.2252, 0.7245], ["Hf", 0.3165, 0.8157, 0.6955], ["O", 0.9213, 0.8682, 0.8482], ["O", 0.7208, 0.6369, 0.8999], ["Hf", 0.252, 0.6037, 0.8741], ["Hf", 0.6798, 0.1484, 0.8072], ["O", 0.8381, 0.1119, 0.7925], ["Hf", 0.8369, 0.779, 0.7578], ["N", 0.1964, 0.951, 0.8336], ["Hf", 0.0, 0.1722, 0.934], ["Hf", 0.8108, 0.3091, 0.7004], ["Hf", 0.5202, 0.7825, 0.7651], ["Hf", 0.961, 0.4778, 0.8255], ["O", 0.152, 0.7921, 0.6701], ["N", 0.0954, 0.6275, 0.8983], ["N", 0.529, 0.9491, 0.7885], ["Hf", 0.7955, 0.8384, 0.9202], ["O", 0.79, 0.1309, 0.7266], ["O", 0.2757, 0.2214, 0.846], ["N", 0.3752, 0.7644, 0.9079], ["O", 0.7889, 0.2903, 0.8477], ["O", 0.512, 0.358, 0.7898], ["Hf", 0.4824, 0.1247, 0.934], ["Hf", 0.1744, 0.4758, 0.6959], ["Hf", 0.989, 0.646, 0.7016], ["O", 0.9699, 0.9881, 0.9561], ["O", 0.0981, 0.3782, 0.7852], ["Hf", 0.153, 0.9924, 0.9351], ["O", 0.5744, 0.1097, 0.8933], ["N", 0.345, 0.6524, 0.6735], ["Hf", 0.3852, 0.3803, 0.7553], ["N", 0.3312, 0.1623, 0.9558], ["O", 0.4892, 0.9662, 0.6686], ["N", 0.4929, 0.5023, 0.9533], ["O", 0.3224, 0.0032, 0.7805], ["O", 0.602, 0.4612, 0.8497], ["Hf", 0.5487, 0.6015, 0.8704], ["O", 0.4966, 0.9954, 0.9603], ["Hf", 0.472, 0.6803, 0.9341], ["O", 0.1385, 0.8327, 0.9624], ["O", 0.6799, 0.3434, 0.67], ["N", 0.9762, 0.8145, 0.7224], ["Hf", 0.9599, 0.1956, 0.7548]]}, "structure_after_r2scan": {"lattice_angstrom": [[9.567, 5.524, 0.0], [-9.567, 5.524, 0.0], [0.0, 0.0, 44.592]], "sites_fractional": [["Ga", 0.0002, 0.4957, 0.63], ["Ga", 0.1633, 0.8279, 0.6288], ["Ga", 0.0062, 0.004, 0.6312], ["Ga", 0.1671, 0.3308, 0.629], ["Ga", 0.3376, 0.6645, 0.6307], ["Ga", 0.3309, 0.1625, 0.6298], ["Ga", 0.5012, 0.4966, 0.6289], ["Ga", 0.667, 0.8343, 0.629], ["Ga", 0.4987, 0.997, 0.6272], ["Ga", 0.6697, 0.3331, 0.6283], ["Ga", 0.8362, 0.6647, 0.6273], ["Ga", 0.832, 0.1656, 0.6279], ["N", 0.1679, 0.6614, 0.6156], ["N", 0.3305, 0.9962, 0.6151], ["N", 0.1689, 0.1667, 0.6146], ["N", 0.3361, 0.4983, 0.6149], ["N", 0.5, 0.8305, 0.614], ["N", 0.5003, 0.3302, 0.6153], ["N", 0.6676, 0.6652, 0.6151], ["N", 0.8363, 0.0003, 0.6151], ["N", 0.6645, 0.1651, 0.6139], ["N", 0.8369, 0.4988, 0.6145], ["N", 0.0012, 0.834, 0.6144], ["N", 0.9993, 0.3313, 0.6147], ["Ga", 0.167, 0.6657, 0.5715], ["Ga", 0.3326, 0.9996, 0.5711], ["Ga", 0.1666, 0.1665, 0.5712], ["Ga", 0.3337, 0.5001, 0.5713], ["Ga", 0.4997, 0.8323, 0.5707], ["Ga", 0.4997, 0.3328, 0.5712], ["Ga", 0.6665, 0.6666, 0.5711], ["Ga", 0.8343, 0.0, 0.5713], ["Ga", 0.6664, 0.1665, 0.5705], ["Ga", 0.8344, 0.4999, 0.5707], ["Ga", 0.0006, 0.8343, 0.571], ["Ga", 0.0001, 0.3334, 0.571], ["N", 0.0, 0.5, 0.5566], ["N", 0.1667, 0.8333, 0.5566], ["N", 0.0, 0.0, 0.5566], ["N", 0.1667, 0.3333, 0.5566], ["N", 0.3333, 0.6667, 0.5566], ["N", 0.3333, 0.1667, 0.5566], ["N", 0.5, 0.5, 0.5566], ["N", 0.6667, 0.8333, 0.5566], ["N", 0.5, 0.0, 0.5566], ["N", 0.6667, 0.3333, 0.5566], ["N", 0.8333, 0.6667, 0.5566], ["N", 0.8333, 0.1667, 0.5566], ["Ga", 0.0, 0.5, 0.5127], ["Ga", 0.1667, 0.8333, 0.5127], ["Ga", 0.0, 0.0, 0.5127], ["Ga", 0.1667, 0.3333, 0.5127], ["Ga", 0.3333, 0.6667, 0.5127], ["Ga", 0.3333, 0.1667, 0.5127], ["Ga", 0.5, 0.5, 0.5127], ["Ga", 0.6667, 0.8333, 0.5127], ["Ga", 0.5, 0.0, 0.5127], ["Ga", 0.6667, 0.3333, 0.5127], ["Ga", 0.8333, 0.6667, 0.5127], ["Ga", 0.8333, 0.1667, 0.5127], ["N", 0.1667, 0.6667, 0.4984], ["N", 0.3333, 1.0, 0.4984], ["N", 0.1667, 0.1667, 0.4984], ["N", 0.3333, 0.5, 0.4984], ["N", 0.5, 0.8333, 0.4984], ["N", 0.5, 0.3333, 0.4984], ["N", 0.6667, 0.6667, 0.4984], ["N", 0.8333, 1.0, 0.4984], ["N", 0.6667, 0.1667, 0.4984], ["N", 0.8333, 0.5, 0.4984], ["N", 0.0, 0.8333, 0.4984], ["N", 1.0, 0.3333, 0.4984], ["Ga", 0.1667, 0.6667, 0.4545], ["Ga", 0.3333, 1.0, 0.4545], ["Ga", 0.1667, 0.1667, 0.4545], ["Ga", 0.3333, 0.5, 0.4545], ["Ga", 0.5, 0.8333, 0.4545], ["Ga", 0.5, 0.3333, 0.4545], ["Ga", 0.6667, 0.6667, 0.4545], ["Ga", 0.8333, 1.0, 0.4545], ["Ga", 0.6667, 0.1667, 0.4545], ["Ga", 0.8333, 0.5, 0.4545], ["Ga", 0.0, 0.8333, 0.4545], ["Ga", 1.0, 0.3333, 0.4545], ["N", 0.0, 0.5, 0.4401], ["N", 0.1667, 0.8333, 0.4401], ["N", 0.0, 0.0, 0.4401], ["N", 0.1667, 0.3333, 0.4401], ["N", 0.3333, 0.6667, 0.4401], ["N", 0.3333, 0.1667, 0.4401], ["N", 0.5, 0.5, 0.4401], ["N", 0.6667, 0.8333, 0.4401], ["N", 0.5, 0.0, 0.4401], ["N", 0.6667, 0.3333, 0.4401], ["N", 0.8333, 0.6667, 0.4401], ["N", 0.8333, 0.1667, 0.4401], ["Ga", 0.0, 0.5, 0.3962], ["Ga", 0.1667, 0.8333, 0.3962], ["Ga", 0.0, 0.0, 0.3962], ["Ga", 0.1667, 0.3333, 0.3962], ["Ga", 0.3333, 0.6667, 0.3962], ["Ga", 0.3333, 0.1667, 0.3962], ["Ga", 0.5, 0.5, 0.3962], ["Ga", 0.6667, 0.8333, 0.3962], ["Ga", 0.5, 0.0, 0.3962], ["Ga", 0.6667, 0.3333, 0.3962], ["Ga", 0.8333, 0.6667, 0.3962], ["Ga", 0.8333, 0.1667, 0.3962], ["N", 0.1667, 0.6667, 0.3819], ["N", 0.3333, 1.0, 0.3819], ["N", 0.1667, 0.1667, 0.3819], ["N", 0.3333, 0.5, 0.3819], ["N", 0.5, 0.8333, 0.3819], ["N", 0.5, 0.3333, 0.3819], ["N", 0.6667, 0.6667, 0.3819], ["N", 0.8333, 1.0, 0.3819], ["N", 0.6667, 0.1667, 0.3819], ["N", 0.8333, 0.5, 0.3819], ["N", 0.0, 0.8333, 0.3819], ["N", 1.0, 0.3333, 0.3819], ["H", 0.3333, 1.0, 0.359], ["H", 0.1667, 0.1667, 0.359], ["H", 0.3333, 0.5, 0.359], ["H", 0.5, 0.8333, 0.359], ["H", 0.6667, 0.6667, 0.359], ["H", 0.6667, 0.1667, 0.359], ["H", 0.8333, 0.5, 0.359], ["H", 0.0, 0.8333, 0.359], ["H", 1.0, 0.3333, 0.359], ["Ga", 0.0032, 0.5068, 0.001], ["Ga", 0.1641, 0.8374, 0.0036], ["Ga", 0.9956, 0.0007, 0.0005], ["Ga", 0.1679, 0.3367, 0.9981], ["Ga", 0.3308, 0.6672, 0.0032], ["Ga", 0.334, 0.1697, 0.9988], ["Ga", 0.4991, 0.5023, 0.9975], ["Ga", 0.6673, 0.8337, 0.999], ["Ga", 0.4996, 0.9999, 0.0012], ["Ga", 0.666, 0.332, 0.9991], ["Ga", 0.8319, 0.6673, 0.9986], ["Ga", 0.8338, 0.1729, 0.0008], ["N", 0.1666, 0.6713, 0.016], ["N", 0.334, 0.0036, 0.0151], ["N", 0.1646, 0.1663, 0.0138], ["N", 0.3338, 0.5006, 0.0144], ["N", 0.5023, 0.8341, 0.0145], ["N", 0.5006, 0.3366, 0.0136], ["N", 0.6658, 0.6678, 0.0137], ["N", 0.8305, 0.0026, 0.0136], ["N", 0.6664, 0.1676, 0.0149], ["N", 0.8326, 0.5017, 0.014], ["N", 0.9938, 0.8343, 0.0147], ["N", 0.0029, 0.3386, 0.0145], ["Ga", 0.1663, 0.6667, 0.0593], ["Ga", 0.3341, 0.0016, 0.0585], ["Ga", 0.1669, 0.1669, 0.0576], ["Ga", 0.3337, 0.4989, 0.058], ["Ga", 0.5012, 0.8339, 0.0583], ["Ga", 0.5002, 0.3341, 0.0574], ["Ga", 0.6661, 0.6662, 0.0575], ["Ga", 0.8326, 0.0001, 0.058], ["Ga", 0.6668, 0.1674, 0.0583], ["Ga", 0.8327, 0.5002, 0.0578], ["Ga", 0.9979, 0.833, 0.0585], ["Ga", 0.0012, 0.3343, 0.058], ["N", 0.0, 0.5, 0.0726], ["N", 0.1667, 0.8333, 0.0726], ["N", 0.0, 0.0, 0.0726], ["N", 0.1667, 0.3333, 0.0726], ["N", 0.3333, 0.6667, 0.0726], ["N", 0.3333, 0.1667, 0.0726], ["N", 0.5, 0.5, 0.0726], ["N", 0.6667, 0.8333, 0.0726], ["N", 0.5, 0.0, 0.0726], ["N", 0.6667, 0.3333, 0.0726], ["N", 0.8333, 0.6667, 0.0726], ["N", 0.8333, 0.1667, 0.0726], ["Ga", 0.0, 0.5, 0.1165], ["Ga", 0.1667, 0.8333, 0.1165], ["Ga", 0.0, 0.0, 0.1165], ["Ga", 0.1667, 0.3333, 0.1165], ["Ga", 0.3333, 0.6667, 0.1165], ["Ga", 0.3333, 0.1667, 0.1165], ["Ga", 0.5, 0.5, 0.1165], ["Ga", 0.6667, 0.8333, 0.1165], ["Ga", 0.5, 0.0, 0.1165], ["Ga", 0.6667, 0.3333, 0.1165], ["Ga", 0.8333, 0.6667, 0.1165], ["Ga", 0.8333, 0.1667, 0.1165], ["N", 0.1667, 0.6667, 0.1308], ["N", 0.3333, 1.0, 0.1308], ["N", 0.1667, 0.1667, 0.1308], ["N", 0.3333, 0.5, 0.1308], ["N", 0.5, 0.8333, 0.1308], ["N", 0.5, 0.3333, 0.1308], ["N", 0.6667, 0.6667, 0.1308], ["N", 0.8333, 1.0, 0.1308], ["N", 0.6667, 0.1667, 0.1308], ["N", 0.8333, 0.5, 0.1308], ["N", 0.0, 0.8333, 0.1308], ["N", 1.0, 0.3333, 0.1308], ["Ga", 0.1667, 0.6667, 0.1747], ["Ga", 0.3333, 1.0, 0.1747], ["Ga", 0.1667, 0.1667, 0.1747], ["Ga", 0.3333, 0.5, 0.1747], ["Ga", 0.5, 0.8333, 0.1747], ["Ga", 0.5, 0.3333, 0.1747], ["Ga", 0.6667, 0.6667, 0.1747], ["Ga", 0.8333, 1.0, 0.1747], ["Ga", 0.6667, 0.1667, 0.1747], ["Ga", 0.8333, 0.5, 0.1747], ["Ga", 0.0, 0.8333, 0.1747], ["Ga", 1.0, 0.3333, 0.1747], ["N", 0.0, 0.5, 0.1891], ["N", 0.1667, 0.8333, 0.1891], ["N", 0.0, 0.0, 0.1891], ["N", 0.1667, 0.3333, 0.1891], ["N", 0.3333, 0.6667, 0.1891], ["N", 0.3333, 0.1667, 0.1891], ["N", 0.5, 0.5, 0.1891], ["N", 0.6667, 0.8333, 0.1891], ["N", 0.5, 0.0, 0.1891], ["N", 0.6667, 0.3333, 0.1891], ["N", 0.8333, 0.6667, 0.1891], ["N", 0.8333, 0.1667, 0.1891], ["Ga", 0.0, 0.5, 0.233], ["Ga", 0.1667, 0.8333, 0.233], ["Ga", 0.0, 0.0, 0.233], ["Ga", 0.1667, 0.3333, 0.233], ["Ga", 0.3333, 0.6667, 0.233], ["Ga", 0.3333, 0.1667, 0.233], ["Ga", 0.5, 0.5, 0.233], ["Ga", 0.6667, 0.8333, 0.233], ["Ga", 0.5, 0.0, 0.233], ["Ga", 0.6667, 0.3333, 0.233], ["Ga", 0.8333, 0.6667, 0.233], ["Ga", 0.8333, 0.1667, 0.233], ["N", 0.1667, 0.6667, 0.2473], ["N", 0.3333, 1.0, 0.2473], ["N", 0.1667, 0.1667, 0.2473], ["N", 0.3333, 0.5, 0.2473], ["N", 0.5, 0.8333, 0.2473], ["N", 0.5, 0.3333, 0.2473], ["N", 0.6667, 0.6667, 0.2473], ["N", 0.8333, 1.0, 0.2473], ["N", 0.6667, 0.1667, 0.2473], ["N", 0.8333, 0.5, 0.2473], ["N", 0.0, 0.8333, 0.2473], ["N", 1.0, 0.3333, 0.2473], ["H", 0.3333, 1.0, 0.2702], ["H", 0.1667, 0.1667, 0.2702], ["H", 0.3333, 0.5, 0.2702], ["H", 0.5, 0.8333, 0.2702], ["H", 0.6667, 0.6667, 0.2702], ["H", 0.6667, 0.1667, 0.2702], ["H", 0.8333, 0.5, 0.2702], ["H", 0.0, 0.8333, 0.2702], ["H", 1.0, 0.3333, 0.2702], ["Hf", 0.8725, 0.3768, 0.9362], ["Hf", 0.1407, 0.5747, 0.7646], ["O", 0.8134, 0.6597, 0.9569], ["Hf", 0.1583, 0.0491, 0.7086], ["N", 0.1665, 0.661, 0.7207], ["N", 0.3795, 0.7892, 0.8485], ["N", 0.8507, 0.4851, 0.7266], ["N", 0.6177, 0.7949, 0.8959], ["Hf", 0.5102, 0.6457, 0.6956], ["Hf", 0.1949, 0.3452, 0.8257], ["N", 0.501, 0.8837, 0.7255], ["O", 0.3014, 0.9773, 0.7194], ["O", 0.035, 0.3785, 0.7294], ["O", 0.6891, 0.7583, 0.726], ["O", 0.3765, 0.5251, 0.9011], ["O", 0.513, 0.4932, 0.672], ["Hf", 0.1116, 0.0541, 0.8643], ["N", 0.0179, 0.002, 0.6733], ["O", 0.5718, 0.4387, 0.7321], ["N", 0.0871, 0.4289, 0.8504], ["Hf", 0.9039, 0.2101, 0.8669], ["O", 0.8711, 0.0375, 0.9003], ["O", 0.7178, 0.0316, 0.8469], ["Hf", 0.3255, 0.3325, 0.93], ["Hf", 0.6648, 0.4921, 0.9356], ["O", 0.53, 0.182, 0.8327], ["O", 0.2585, 0.2653, 0.7888], ["O", 0.3746, 0.5152, 0.8425], ["O", 0.3464, 0.5118, 0.7239], ["N", 0.7916, 0.4457, 0.9018], ["Hf", 0.325, 0.8407, 0.8081], ["O", 0.0404, 0.1006, 0.7371], ["Hf", 0.5302, 0.9128, 0.8788], ["O", 0.3354, 0.1653, 0.6713], ["Hf", 0.4709, 0.0436, 0.749], ["Hf", 0.6567, 0.9972, 0.6934], ["O", 0.6651, 0.8219, 0.9561], ["N", 0.161, 0.1567, 0.9071], ["O", 0.8381, 0.3766, 0.7913], ["N", 0.3289, 0.6994, 0.7787], ["O", 0.9898, 0.4817, 0.6733], ["Hf", 0.8508, 0.8322, 0.6889], ["N", 0.7875, 0.6209, 0.7836], ["O", 0.2972, 0.9628, 0.9152], ["N", 0.1747, 0.3264, 0.9562], ["O", 0.6088, 0.2149, 0.7712], ["Hf", 0.931, 0.6512, 0.8894], ["N", 0.6725, 0.3239, 0.956], ["Hf", 0.719, 0.4278, 0.7621], ["O", 0.4935, 0.589, 0.7758], ["Hf", 0.3525, 0.16, 0.8123], ["O", 0.9717, 0.9195, 0.7911], ["O", 0.1602, 0.3421, 0.6693], ["O", 0.993, 0.8541, 0.906], ["O", 0.0155, 0.5314, 0.9594], ["Hf", 0.0216, 0.8041, 0.8179], ["O", 0.5904, 0.194, 0.7138], ["O", 0.5044, 0.3229, 0.9058], ["Hf", 0.6277, 0.3145, 0.8711], ["Hf", 0.2235, 0.751, 0.9335], ["Hf", 0.8246, 0.9489, 0.8219], ["O", 0.9236, 0.6212, 0.8459], ["O", 0.7995, 0.1684, 0.6687], ["Hf", 0.6117, 0.5725, 0.8074], ["O", 0.3237, 0.6763, 0.9618], ["O", 0.6576, 0.7364, 0.836], ["N", 0.6682, 0.8355, 0.6722], ["N", 0.0939, 0.6721, 0.7995], ["N", 0.014, 0.1461, 0.8414], ["O", 0.853, 0.6733, 0.6692], ["O", 0.7202, 0.8475, 0.7831], ["O", 0.9652, 0.3061, 0.9069], ["O", 0.8573, 0.2008, 0.9594], ["Hf", 0.5029, 0.3065, 0.6951], ["O", 0.3277, 0.2348, 0.7253], ["Hf", 0.3201, 0.8258, 0.6961], ["O", 0.928, 0.8746, 0.8488], ["O", 0.7265, 0.6442, 0.9006], ["Hf", 0.2583, 0.6121, 0.8741], ["Hf", 0.6853, 0.1602, 0.8071], ["O", 0.8428, 0.1215, 0.7929], ["Hf", 0.8449, 0.7946, 0.7585], ["N", 0.2035, 0.9593, 0.8338], ["Hf", 0.0034, 0.1785, 0.9343], ["Hf", 0.8111, 0.3167, 0.7003], ["Hf", 0.5291, 0.797, 0.7651], ["Hf", 0.969, 0.4852, 0.8249], ["O", 0.1572, 0.8016, 0.67], ["N", 0.1027, 0.6377, 0.8984], ["N", 0.5347, 0.9608, 0.7887], ["Hf", 0.8003, 0.847, 0.92], ["O", 0.7944, 0.1427, 0.7269], ["O", 0.282, 0.2291, 0.8465], ["N", 0.382, 0.7714, 0.9077], ["O", 0.796, 0.3014, 0.8473], ["O", 0.5201, 0.3734, 0.7899], ["Hf", 0.4884, 0.1347, 0.934], ["Hf", 0.1766, 0.4845, 0.6963], ["Hf", 0.9918, 0.6544, 0.7021], ["O", 0.9756, 0.9957, 0.9568], ["O", 0.1018, 0.3901, 0.7869], ["Hf", 0.1573, 0.999, 0.9352], ["O", 0.5815, 0.1202, 0.8935], ["N", 0.3501, 0.6608, 0.6738], ["Hf", 0.3917, 0.3931, 0.7559], ["N", 0.3355, 0.1696, 0.9558], ["O", 0.4945, 0.9752, 0.6686], ["N", 0.4972, 0.5089, 0.9538], ["O", 0.3268, 0.0135, 0.781], ["O", 0.6106, 0.4725, 0.8496], ["Hf", 0.5554, 0.6093, 0.8708], ["O", 0.4963, 0.0011, 0.9602], ["Hf", 0.4766, 0.6864, 0.9346], ["O", 0.1455, 0.8421, 0.9626], ["O", 0.68, 0.3501, 0.6697], ["N", 0.9804, 0.8249, 0.7222], ["Hf", 0.963, 0.206, 0.7553]]}, "definitions": "The barrier for holes is the channel's valence edge less the insulator's, and that for electrons is the insulator's conduction edge less the channel's. By our own rule, the glass's valence edge passes over one filled level for every 20 anions, which in oxides usually puts it 0.2 to 0.7 eV under the highest, and with nitrogen can put it further. Its conduction edge passes over up to as many empty levels that are spread over fewer than ten atoms.", "notes_on_the_results": {"known_limit": "Against 12 measured cases on GaN and SiC, ten of this method's conduction edges were within about 0.8 eV, as often high as low. MgO's was about 3 eV too low, and that of an oxide of Al and Ti 1.5 eV too high. So a change in the barrier for electrons between insulators was no better than predicting none. "}, "run_times": ["r²SCAN and HSE06 on the channel's crystal (4 atoms): 11 s on 16 vCPUs (Intel Xeon).", "melt, quench and vibrations of the glass with PET-MAD, 6 runs (104 atoms): 945 to 2,884 s each on 4 vCPUs (AMD EPYC, Intel Xeon).", "r²SCAN relaxation of the glass in the DFT code, 6 runs (104 atoms): 218 to 362 s each on 16 vCPUs (AMD EPYC, Intel Xeon).", "levels of the glass in the DFT code, once with HSE06 and twice with dielectric-dependent PBE0, 6 runs (104 atoms): 527 to 971 s each on 16 vCPUs (AMD EPYC, Intel Xeon).", "melt and quench of the insulator on the channel with PET-MAD, 10 runs (285 atoms): 756 to 2,100 s each on 16 vCPUs (AMD EPYC, Intel Xeon).", "r²SCAN relaxation of the stack in the DFT code, 10 runs (375 atoms): 430 to 848 s each on 16 vCPUs (AMD EPYC, Intel Xeon)."]}